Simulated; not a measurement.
{"formula": "EuTe", "space_group": "Fm-3m", "property": "optical response and colour of a metal", "method": {"name": "r²SCAN+rVV10", "program": "dft", "known_error": "In our tests on 21 metals, its reflectance near 633 nm missed the measured one by 4 percentage points in the median, but by 19 to 28 in copper, TiN and AuAl₂, and in an earlier test by 38 in VN."}, "notes": ["The spectrum is that of independent particles, without local fields or spin–orbit coupling. The free electrons' damping isn't calculated, but taken as 0.1 eV. The transitions between bands are smeared by 0.1 eV, and their lifetimes, which would smooth peaks and dips, are left out.", "A reflectance is a flat surface's at normal incidence, and the colour is that of its mirror reflection in daylight. They and ε are means over polarisations. The film is free-standing and has that mean ε, and the sunlight is AM1.5G. The sphere is far smaller than the wavelength, and a value for a range is a mean over photon energy. The dip is the lowest clear local minimum from 390 to 750 nm, and its place is only rough.", "These are the figures of the magnetic order that is given, and can change much with that order. The plasma energy and colour can be far off if the moments are false. r²SCAN+rVV10 misplaces the f levels of Eu, so the transitions from or to them are unreliable.", "The remaining notes are on the crystal's structure and ground state.", "r²SCAN can make the volume of a compound of divalent Eu 5% too small."], "caution": "Some of these results are doubtful; see the notes after them.", "structure": {"cell": {"a": 6.507}, "sites": [["Eu", "4a", 0, 0, 0], ["Te", "4b", 0.5, 0.5, 0.5]], "relaxed_in": "r²SCAN+rVV10", "starting_structure": "a measured one from the Crystallography Open Database"}, "values": {"unscreened_plasma_energy_of_free_electrons_eV": null, "lowest_plasmon_eV": null, "interband_onset_eV": null, "reflectance_percent": {"450 nm": 26, "550 nm": 21, "633 nm": 20, "650 nm": 20}, "permittivity_at_633_nm": {"ε1": 6.3, "ε2": 2.0}, "dip_in_reflectance": {"wavelength_nm": 740, "reflectance_percent": 18}, "interband_ε2": {"0.5 eV": 10, "0.75 eV": 6.4, "1 eV": 4.5, "1.25 eV": 3.4, "1.5 eV": 2.7, "2 eV": 2.0, "3 eV": 4.3, "5 eV": 7.2}, "colour_CIELAB": {"L*": 53, "a*": 2, "b*": -8, "C*": 9}, "sunlight_absorbed_by_an_opaque_piece_percent": 78, "daylight_through_a_10_nm_film_percent": 75, "absorption_of_a_small_sphere_in_water_um2_per_um3": {"400 to 700 nm": 5.3, "700 to 1350 nm": 5.3}, "mean_interband_ε2_from_800_to_2500_nm": 5.0}, "measured": ["The measured optical gap is about 2.25 eV, at 1.8 K, by optical absorption, on a film, taken here to be of the form with space group Fm-3m (Hanamoto et al., arXiv:cond-mat/0312557, 2003).", "A measured optical gap includes the effect of vibrations, which usually narrow it, by as much as 1 eV in the widest gaps. The exciton's binding lowers it too, and only some calculations include that. It can lie above a calculated one where the gap is indirect or forbidden, or where it is read from a Tauc plot, which depends on the kind of transition that is assumed."], "ground_state": {"method": "r²SCAN+rVV10", "program": "dft", "energy_above_hull_meV_per_atom": 0, "magnetic_order": "ferromagnetic"}, "notes_on_the_results": {"notes": ["A gap has been measured in this crystal, though the bands that are used here have none. So it may really be no metal, and the results hold only for the calculated state.", "In this method it is a semimetal, whose few free carriers depend on how the Fermi level is smeared. Their plasma energy comes out about 0.9 eV, which is too rough to count as a value, and the plasmon gets none either.", "Up to 8 eV, the mean ε₂ of the transitions between bands has a local peak of 9.0 at 5.7 eV. It is already over 1 at 0.3 eV, the lowest energy that is looked at, so no onset is given.", "Between 0.5 and 5 eV, a small sphere of it in water absorbs with its most prominent peak at 1.07 eV, where its cross-section for each volume is 5.7 μm² per μm³ and ε is 4.6 + 4.2i. By 5 eV that cross-section has risen further, to 31. The sphere's plasmon needs ε₁ near −3.5 and a small ε₂.", "The remaining notes are on the crystal's structure and ground state.", "r²SCAN puts europium's filled 4f states too high, which often closes a gap, and then makes its magnetic order unreliable. In that functional the crystal's electrons nearly fill whole bands, so the real one may well be a semiconductor.", "Spin–orbit coupling takes the ground state's density of states at the Fermi level from 0.20 to 0.45 per eV per atom.", "r²SCAN+rVV10 can choose the wrong magnetic order in a metal."]}, "run_times": {"this_property": ["r²SCAN+rVV10 single point with independent-particle optics (2 atoms, 3,456 k-points, 32 empty bands, spin-polarised): 4.3 min on 4 vCPUs (AMD EPYC)."]}}